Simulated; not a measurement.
{"formula": "TaNbPdPt", "space_group": "P4mm", "property": "optical response and colour of a metal", "method": {"name": "r²SCAN", "program": "dft", "known_error": "In our tests on 21 metals, its reflectance near 633 nm missed the measured one by 4 percentage points in the median, but by 19 to 28 in copper, TiN and AuAl₂, and in an earlier test by 38 in VN."}, "notes": ["The spectrum is that of independent particles, without local fields or spin–orbit coupling. The free electrons' damping isn't calculated, but taken as 0.1 eV. The transitions between bands are smeared by 0.1 eV, and their lifetimes, which would smooth peaks and dips, are left out.", "A reflectance is a flat surface's at normal incidence, and the colour is that of its mirror reflection in daylight. They and ε are means over polarisations. The film is free-standing and has that mean ε, and the sunlight is AM1.5G. The sphere is far smaller than the wavelength, and a value for a range is a mean over photon energy.", "The lowest plasmon is taken as the first energy at which ε₁ rises through zero with an ε₂ under 2, or under 5 if that zero is sharp. The strongest peak of energy loss can lie far higher. Over 8 eV ε₁ often grazes zero, so the plasmon can be many eV wide, and another zero could have counted. Its energy hasn't been tested against measurement."], "structure": {"cell": {"a": 3.326, "c": 6.011}, "sites": [["Ta", "1a", 0, 0, 0], ["Nb", "1b", 0.5, 0.5, 0.2945], ["Pd", "1a", 0, 0, 0.5169], ["Pt", "1b", 0.5, 0.5, 0.7834]], "relaxed_in": "r²SCAN", "starting_structure": "a calculated one from the Alexandria database"}, "values": {"unscreened_plasma_energy_of_free_electrons_eV": 4.87, "least_unscreened_plasma_energy_over_polarisations_eV": 3.93, "polarisation_of_plasmon_and_onset": "across c", "lowest_plasmon_eV": 12.64, "interband_onset_eV": null, "reflectance_percent": {"450 nm": 53, "550 nm": 57, "633 nm": 54, "650 nm": 54}, "permittivity_at_633_nm": {"ε1": 3.8, "ε2": 24}, "interband_ε2": {"0.5 eV": 28, "0.75 eV": 31, "1 eV": 41, "1.25 eV": 35, "1.5 eV": 29, "2 eV": 23, "3 eV": 22, "5 eV": 14}, "colour_CIELAB": {"L*": 79, "a*": -2, "b*": 1, "C*": 3}, "sunlight_absorbed_by_an_opaque_piece_percent": 42, "daylight_through_a_10_nm_film_percent": 19, "width_of_hyperbolic_range_eV": 0.0, "absorption_of_a_small_sphere_in_water_um2_per_um3": {"400 to 700 nm": 9.9, "700 to 1350 nm": 4.5}, "mean_interband_ε2_from_800_to_2500_nm": 34}, "ground_state": {"method": "r²SCAN", "program": "dft", "energy_above_hull_meV_per_atom": 58, "magnetic_order": "none"}, "notes_on_the_results": {"notes": ["The free electrons' plasma energy is 4.87 eV (5.3 across c and 3.9 along c). The plasmon is given for light polarised across c, where the crystal conducts best. That polarisation's ε₁ first rises through zero at 0.83 eV, but with an ε₂ of 37 that is too damped to count as a plasmon. The lowest zero that is sharp, or has little loss, is the plasmon at 12.64 eV.", "Up to 8 eV, the mean ε₂ of the transitions between bands has a local peak of 41 at 1.0 eV. For light polarised across c, the ε₂ of the transitions between bands is already over 1 at 0.3 eV, the lowest energy that is looked at, so no onset is given. A clear window, in which it stays under 1 just above the plasmon, is looked for only where the plasmon lies under 5 eV.", "At 633 nm, by axis, ε is −1.1 + 29i across c and 13 + 13i along c. Depending on the polarisation, it reflects 60% across c and 42% along c, a contrast of 18 points.", "The absorption of a small sphere of it in water has no strong, clear peak between 0.5 and 5 eV, but rises to 38 μm² per μm³ by 5 eV. The sphere's plasmon needs ε₁ near −3.5 and a small ε₂.", "From 2.17 eV to 3.76 eV, ε₁ is negative for one polarisation and positive for another, and that is the widest of several such stretches. But to count as hyperbolic it has to be larger in size than ε₂ in both, and no such range is 0.05 eV wide. Within that stretch it comes nearest at 3.15 eV, where ε is −4.9 + 18i across c and 6.8 + 25i along c."]}, "run_times": {"this_property": ["r²SCAN single point with independent-particle optics (4 atoms, 810 k-points, 405-point k-mesh for the optics, 73 bands, k·p interpolation between the k-points): 64 s on 4 vCPUs (Intel Xeon)."]}}